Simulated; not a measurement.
{"formula": "Cs2PdCl6", "space_group": "Fm-3m", "property": "electric field gradients and quadrupole couplings", "method": {"name": "r²SCAN+rVV10", "program": "dft", "known_error": "In our tests on 74 crystals, 83 quadrupole couplings of various elements lay typically 10% from the measured ones, and within 25% four times in five, though small ones can be far off."}, "notes": ["The gradients are for atoms at rest. Vzz is the tensor's principal value of largest size. A coupling is the size of eQVzz/h, for the isotope's tabulated quadrupole moment Q (Stone, IAEA, INDC(NDS)-0833, 2021).", "The remaining notes are on the crystal's structure and ground state.", "In our tests on compounds of Rh, Ir, Pd, Pt or Au with oxygen or a halogen, the gap in r²SCAN+rVV10 was typically 30 to 50% narrower than HSE06's, which may itself be too wide."], "values": {"sites": {"Cs": {"Vzz_1e21_V_per_m2": 0.0}, "Pd": {"Vzz_1e21_V_per_m2": 0.0}, "Cl": {"Vzz_1e21_V_per_m2": 27.3, "asymmetry": 0.0, "Vzz_axis": "along ⟨100⟩ (towards a neighbouring Pd)", "isotope": "35Cl", "quadrupole_coupling_size_MHz": 54.0, "highest_NQR_line_MHz": 27.0}}}, "structure": {"cell": {"a": 10.115}, "sites": [["Cs", "8c", 0.25, 0.25, 0.25], ["Pd", "4a", 0, 0, 0], ["Cl", "24e", 0.2309, 0, 0]], "relaxed_in": "r²SCAN+rVV10", "starting_structure": "a calculated one from the Materials Project"}, "ground_state": {"method": "r²SCAN+rVV10", "program": "dft", "energy_above_hull_meV_per_atom": 0, "magnetic_order": "none"}, "notes_on_the_results": {"notes": ["Among the atoms of Cl, Vzz lies along 3 different directions.", "By Löwdin's projections, Cl's p orbital along the axis of Vzz holds 1.50 electrons, and the two across it 1.90 each on average. These counts move charge from anions to cations, so they compare only between sites with like neighbours, and to about 0.03 electron. In our tests such counts followed large changes of a gradient, but not always those of about 10%."]}, "run_times": {"this_property": ["r²SCAN+rVV10 single point with electric field gradients (9 atoms, 6×6×6 k-mesh): 15 s on 4 vCPUs (Intel Xeon).", "r²SCAN+rVV10 single point (9 atoms, 6×6×6 k-mesh): 17 s on 4 vCPUs (Intel Xeon).", "Together these used 2.1 vCPU-minutes."]}}